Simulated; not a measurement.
{"formula": "Na3Th(CO3)4", "space_group": "R32", "property": "effective masses", "method": {"name": "r²SCAN without spin–orbit coupling or phonons, as the bare bands' conductivity masses, averaged over each edge's carriers at 300 K", "program": "The DFT code and BoltzTraP2 26.3.1"}, "notes": ["A carrier's mass is the harmonic mean over directions.", "The distance to the next band is the least at one k-point, among the states within 0.1 eV of the edge.", "A density-of-states mass is that of one band with both spins which would hold as many carriers.", "The moments are held in their order, which a real crystal may have lost at 300 K. Another order, even of nearly the same energy, can halve or double a heavy mass.", "Values are capped at 50 mₑ. A heavier mass is only rough, and the interpolation's noise can make it far too light.", "In reality an actinide's 5f bands are much changed by spin–orbit coupling and by correlation, which are left out, so the figures for any edge that is made of them are only a rough guide.", "Coordinates of k are in the reciprocal axes of the conventional cell.", "The remaining notes are on the crystal's structure and ground state.", "r²SCAN can choose the wrong magnetic order, or give one to a crystal that really has none."], "caution": "Some of these results are doubtful; see the notes after them.", "structure": {"cell": {"a": 9.872, "c": 8.771}, "sites": [["Na", "9d", 0.5299, 0, 0], ["Th", "3a", 0, 0, 0], ["C", "3b", 0, 0, 0.5], ["C", "9e", 0.4716, 0, 0.5], ["O", "9e", 0.5982, 0, 0.5], ["O", "9e", 0.8722, 0, 0.5], ["O", "18f", 0.0059, 0.2018, 0.8429]], "relaxed_in": "r²SCAN", "starting_structure": "a calculated one from the Alexandria database"}, "values": {"electron_mass_mₑ": "over 50", "electron_masses_by_direction_mₑ": {"in the ab plane": "over 50", "along c": "over 50"}, "electron_density_of_states_mass_mₑ": 22, "effective_density_of_conduction_states_at_300_K_per_cm3": 2.5e+21, "conduction_bottom_at": "near k = (0.25, 0.5, 0.5)", "distance_to_the_next_conduction_band_of_its_spin_eV": 3.51, "distance_to_the_conduction_bottom_of_the_other_spin_eV": 3.58, "hole_mass_mₑ": 25, "hole_masses_by_direction_mₑ": {"in the ab plane": 21, "along c": 40}, "hole_density_of_states_mass_mₑ": 17, "effective_density_of_valence_states_at_300_K_per_cm3": 1.7e+21, "valence_top_at": "near k = (0, 0, 1)", "distance_to_the_next_valence_band_of_its_spin_eV": 0.0, "distance_to_the_valence_top_of_the_other_spin_eV": 0.02}, "ground_state": {"method": "r²SCAN", "program": "dft", "energy_above_hull_meV_per_atom": 69, "magnetic_order": "ferromagnetic", "kind_of_order_is_decided_in_this_method": false}, "notes_on_the_results": {"notes": ["Electrons, whose edge lies at a point near k = (0.25, 0.5, 0.5): 52 mₑ in the ab plane and 310 along c, with a harmonic mean of 73. Their density-of-states mass, that of one band with both spins which would hold as many carriers as all their valleys do, is 21.5 mₑ. At the edge's own wavevector, the next band of its spin lies 3.75 eV higher. Among the states within 0.1 eV of the edge, that vertical distance falls to about 3.51 eV. The other spin's edge lies about 3.58 eV higher.", "HSE06 puts the conduction bottom at zone-boundary point k = (0.5, 0.5, 0), so the electrons' masses may differ from these.", "The gap of these bands, 0.78 eV, is well under HSE06's, 2.04, so their edges may be other states than the real ones, or have other shapes.", "The remaining notes are on the crystal's structure and ground state.", "The magnetic order is undecided, since the lowest states are too close to rank with confidence.", "Where a spin is spread over several atoms, as here, the gap in r²SCAN was typically about half of HSE06's in our tests."], "on_the_method": {"known_error": "We have no test on magnets or on bands as narrow as its electrons' and holes', whose masses depend strongly on the functional, and whose real carriers often hop as small polarons."}}, "run_times": {"this_property": ["r²SCAN single point with band energies, 5 runs (20 atoms, 160 k-points, spin-polarised): from 21 s (bands at 1 k-point) to 2.9 min (bands at 320 k-points) on 16 vCPUs (Intel Xeon), summing to 6.8 min.", "BoltzTraP2, band interpolation and Boltzmann transport (20 atoms, 7 bands, 132 irreducible k-points): 4 s on 4 vCPUs (AMD EPYC).", "Together these used 1.8 vCPU-hours."]}}